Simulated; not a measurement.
{"formula": "HgS", "space_group": "P6_3/m", "property": "orbital make-up of the electronic states", "method": {"name": "r²SCAN+rVV10, with Löwdin's projections of the states", "program": "our DFT code", "known_error": "In our tests on 61 crystals, our DFT code and VASP agreed within 0.05 eV on a centre and 1 point on a share nine times in ten, but another choice of orbitals often changes a share by 10 to 60% of itself, and typically moves a centre by 0.1 eV, or by 0.3 for an early metal's d and 0.7 for a metal's p."}, "notes": ["Our DFT code projects the states on free atoms' orbitals, made orthogonal by Löwdin's method, and our own script averages over energy, so counts and shares are approximate.", "A shell's centre is the mean energy of the middle 80% of its filled states, over all its element's atoms, and its marks are the means around their 10% and 90% points. Its count includes its share of the bonds, so a formally empty shell has one too.", "Energies are from the valence-band top, and states are counted down to −17 eV. A shell may have gaps between its marks, so its centre is a mean and needn't be a level. Weight in a distant band can pull a mark far out, and the centre too.", "The shares of the highest filled and the lowest empty state are means over any states that are degenerate with them. Those within 0.3 eV can differ, since a flatter band nearby can outweigh that state.", "These states are calculated without spin–orbit coupling, which would split Hg 5d, and could mix or swap the make-up of the band edges."], "caution": "Some of these results are doubtful; see the notes after them.", "values": {"filled_shells": {"Hg 5d": {"electrons_per_atom": 9.9, "centre_eV": -6.78, "lower_mark_eV": -7.5, "upper_mark_eV": -5.3}, "S 3p": {"electrons_per_atom": 5.0, "centre_eV": -2.86, "lower_mark_eV": -6.9, "upper_mark_eV": -1.1}}, "shares_within_0.3_eV_of_the_valence_band_top_percent": {"S 3p": 80, "Hg 5d": 15, "the rest": 4}, "shares_within_0.3_eV_of_the_conduction_band_bottom_percent": {"S 3p": 22, "Hg 5d": 3, "the rest": 75}, "shares_of_the_highest_filled_state_percent": {"S 3p": 83, "Hg 5d": 16, "the rest": 1}, "shares_of_the_lowest_empty_state_percent": {"S 3p": 12, "Hg 5d": 2, "the rest": 86}}, "structure": {"cell": {"a": 10.221, "c": 4.07}, "sites": [["Hg", "6h", 0.0651, 0.3706, 0.25], ["S", "6h", 0.0975, 0.6749, 0.25]], "relaxed_in": "r²SCAN+rVV10", "starting_structure": "a calculated one from the Alexandria database"}, "ground_state": {"method": "r²SCAN+rVV10", "program": "our DFT code", "energy_above_hull_meV_per_atom": 139, "magnetic_order": "none"}, "notes_on_the_results": {"notes": ["At the conduction-band bottom the band is so light that few k-points lie near it, so the shares within 0.3 eV of it may be off by 10 points.", "The rest of the states lies in shells that aren't named, such as most elements' outer s, or in no orbital, as between the atoms. At the conduction-band bottom it is so large that the named shells are a poor description. Most metals' empty p shells aren't projected on, so their neighbours' counts and shares take in part of that weight.", "The remaining notes are on the crystal's structure and ground state.", "The crystal lies 139 meV per atom above another structure of this formula, a measured one (COD 9012082) in space group P3_221.", "In r²SCAN+rVV10, a gap as narrow as this crystal's is often half the real one, or less."]}, "run_times": {"this_property": ["Our DFT code, r²SCAN+rVV10 single point with density of states (12 atoms, 144 k-points, 686-point k-mesh for the density of states): 21 s on 16 vCPUs (AMD EPYC)."]}}